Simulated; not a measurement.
{"formula": "Rb2Li2PuO4", "space_group": "C2/m", "property": "magnetic ground state among collinear orders", "method": {"name": "r²SCAN", "program": "dft", "known_error": "On compounds of Ce, Yb and the actinides in our tests, it told rightly whether a magnet has a net moment or is an antiferromagnet in 29 of 41, and gave moments to 30 of 43 that have no magnetic order."}, "notes": ["The moments are spins alone, and a site's is that within a sphere whose radius is about 0.4 of its atom's shortest bond.", "A label such as O1 counts that element's sites, in the structure's order.", "The values with spin–orbit coupling rest on a further run, with no atom moved and the spins started along c. All the others leave it out. A small change in an actinide's spin doesn't show that the coupling matters little.", "A partly filled 5f shell has several states in r²SCAN, and a calculation can end in one that is up to 0.1 eV per atom above the lowest, with another gap and another ranking of the magnetic orders.", "The moments on plutonium are the spins alone, without the orbital moment, which opposes the spin and is usually as large or larger. The real moments on plutonium, and their order, may be quite different, or they may vanish.", "r²SCAN puts the filled 5f levels of plutonium too high and the empty ones too low, so the real gap may be much wider than r²SCAN's, as it was by 1.5 to 2 eV in our tests of three dioxides.", "With spin–orbit coupling a gap in r²SCAN is usually too narrow, so it needn't be nearer the real one than the gap without."], "caution": "Some of these results are doubtful; see the notes after them.", "structure": {"cell": {"a": 12.486, "b": 3.518, "c": 6.595, "beta": 110.37}, "sites": [["Rb", "4i", 0.1416, 0, 0.5686], ["Li", "4i", 0.3176, 0, 0.0183], ["Pu", "2a", 0, 0, 0], ["O", "4i", 0.1888, 0, 0.1249], ["O", "4i", 0.4803, 0, 0.2059]], "relaxed_in": "r²SCAN", "starting_structure": "a calculated one from the Alexandria database"}, "values": {"magnetic_order": "antiferromagnetic", "kind_of_order_is_decided_in_this_method": true, "net_moment_μB_per_formula_unit": 0.0, "site_moments_μB": {"Pu": [3.54, -3.54], "O1": [0.04, -0.04]}, "with_spin_orbit": {"sizes_of_spin_moments_μB": {"Pu": 3.37}}, "without_it_on_the_same_k_points": {"sizes_of_spin_moments_μB": {"Pu": 3.54}}, "list_of_orders": [{"order": "the ground state's order (spins opposed in all of the Pu–Pu pairs at 3.52 Å and all at 6.59 Å)", "energy_meV_per_magnetic_atom": -4.2}, {"order": "spins opposed in all of the Pu–Pu pairs at 3.52 Å and half at 6.59 Å", "energy_meV_per_magnetic_atom": -4.1}, {"order": "spins opposed in all of the Pu–Pu pairs at 3.52 Å and none at 6.59 Å", "energy_meV_per_magnetic_atom": -4.1}, {"order": "spins opposed in half of the Pu–Pu pairs at 3.52 Å and all at 6.59 Å", "energy_meV_per_magnetic_atom": -1.2}, {"order": "parallel spins", "energy_meV_per_magnetic_atom": 0}]}, "ground_state": {"method": "r²SCAN", "program": "dft", "energy_above_hull_meV_per_atom": 0}, "notes_on_the_results": {"notes": ["By their coarse meshes of k-points, the list's energies can be several meV off.", "Spins are opposed in all of the Pu–Pu pairs at 3.52 Å. The spins form alternating (1 1 −1) layers, 3.1 Å apart.", "This is the lowest state found from nine collinear starts. The list's distances and energies, per Pu, are from rougher runs with fewer k-points, on the structure relaxed from parallel spins. With the two compared states relaxed and with the full k-points, this state lies 4.7 meV per Pu below parallel spins. The list leaves out further states, from −0.9 up."]}}